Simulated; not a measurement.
{"formula": "C6H16ClN", "space_group": "P31c", "property": "refractive index and optical absorption", "method": {"name": "r²SCAN+rVV10 by independent particles, moved to HSE06's gap, without excitons, local fields, phonons or spin–orbit coupling", "program": "dft", "known_error": "In our tests on three crystals of molecules or rare-gas atoms the refractive index was 6 to 9% too high, partly because their relaxed cells are denser than the measured ones."}, "notes": ["The onsets rest on HSE06's gap, which is too narrow in such crystals, and leave out excitons, which lower a real edge and so take back much of that error, or reverse it. In our two tests, that gap lay 0.3 and 0.4 eV above the measured edge of absorption.", "Coordinates of k are in the reciprocal axes of the conventional cell.", "The remaining notes are on the crystal's structure and ground state.", "In a crystal of molecules, the gap in r²SCAN+rVV10 was typically 35 to 45% narrower than by G₀W₀ in our tests."], "values": {"refractive_index_at_long_wavelengths": 1.58, "electronic_permittivity": 2.48, "refractive_index_at_589_nm": 1.59, "refractive_index_at_589_nm_by_polarisation": {"across c": 1.59, "along c": 1.6}, "birefringence_at_long_wavelengths": 0.008, "birefringence_at_589_nm": 0.009, "abbe_number": 63, "onset_of_direct_absorption_at_1_per_μm_eV": 7.35, "onset_above_band_gap_eV": 0.23, "onset_of_direct_absorption_at_10_per_μm_eV": 7.4, "direct_absorption_at_589_nm_per_μm": 0, "efficiency_of_an_ideal_solar_cell_0.5_μm_thick_by_direct_absorption_percent": 0.0}, "structure": {"cell": {"a": 8.152, "c": 6.898}, "sites": [["C", "6c", 0.1387, 0.3154, 0], ["C", "6c", 0.178, 0.7017, 0.1111], ["H", "2b", "1/3", "2/3", 0.8928], ["H", "6c", 0.0011, 0.3034, 0.0272], ["H", "6c", 0.0441, 0.5705, 0.0896], ["H", "6c", 0.0526, 0.8689, 0.0456], ["H", "6c", 0.1655, 0.8335, 0.8443], ["H", "6c", 0.1988, 0.7294, 0.2667], ["N", "2b", "1/3", "2/3", 0.0455], ["Cl", "2b", "1/3", "2/3", 0.5988]], "relaxed_in": "r²SCAN+rVV10", "starting_structure": "a measured one from the Crystallography Open Database"}, "ground_state": {"method": "r²SCAN+rVV10", "program": "dft", "energy_above_hull_meV_per_atom": 76, "magnetic_order": "none"}, "notes_on_the_results": {"notes": ["Every transition is moved up by 0.96 eV, which makes the least direct gap 7.35 eV, as in HSE06. The band gap in HSE06 is 7.12 eV, and without phonons nothing is absorbed between the two.", "The transition across r²SCAN+rVV10's least direct gap, at a point near k = (0.3, 0, 0), is weak: its Kane energy 2|p|²/m is 0.08 eV, as a mean over polarisations (0.11 across c and 0.02 along c). The first transition at that point whose mean Kane energy is 1 eV or more lies 0.74 eV higher. But absorption is strong just above that gap, so the transition across the least direct gap doesn't describe the edge.", "The polarisations' onsets lie close together: their spread, from where one reaches 1 per μm to where all do, is 0.01 eV.", "Up to 14 eV, the mean ε₂, smoothed by 0.1 eV, has peaks of 0.75 at 7.5 eV, 1.6 at 8.2 eV, 3.7 at 12.7 eV and 3.9 at 13.4 eV."]}, "run_times": {"this_property": ["HSE06 single point with band energies (48 atoms, 3×3×3 k-mesh, bands at 5 k-points): 41 s on 16 vCPUs (AMD EPYC).", "r²SCAN+rVV10 single point with independent-particle optics (48 atoms, 4×4×4 k-mesh, 163 bands, k·p interpolation between the k-points): 16 s on 16 vCPUs (AMD EPYC).", "r²SCAN+rVV10 single point with independent-particle optics (48 atoms, 4×4×4 k-mesh, 1 k-point for the optics, 78 empty bands): 15 s on 16 vCPUs (AMD EPYC).", "Together these used 19 vCPU-minutes."]}}